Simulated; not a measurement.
{"formula": "K3TlLa2O6", "space_group": "C2/m", "property": "orbital make-up of the electronic states", "method": {"name": "r²SCAN, with Löwdin's projections of the states", "program": "our DFT code", "known_error": "In our tests on 61 crystals, our DFT code and VASP agreed within 0.05 eV on a centre and 1 point on a share nine times in ten, but another choice of orbitals often changes a share by 10 to 60% of itself, and typically moves a centre by 0.1 eV, or by 0.3 for an early metal's d and 0.7 for a metal's p."}, "notes": ["Our DFT code projects the states on free atoms' orbitals, made orthogonal by Löwdin's method, and our own script averages over energy, so counts and shares are approximate.", "A shell's centre is the mean energy of the middle 80% of its filled states, over all its element's atoms, and its marks are the means around their 10% and 90% points. Its count includes its share of the bonds, so a formally empty shell has one too.", "What a shell has below the lowest energy that is counted, as in the 2s bands of N, O and F, is left out, so its count can be short.", "Energies are from the valence-band top, and states are counted down to −12 eV, or −17 for K 3p and Tl 6s. A shell may have gaps between its marks, so its centre is a mean and needn't be a level. Weight in a distant band can pull a mark far out, and the centre too.", "The shares of the highest filled and the lowest empty state are means over any states that are degenerate with them. Those within 0.3 eV can differ, since a flatter band nearby can outweigh that state.", "The rest of the states lies in shells that aren't named, such as most elements' outer s, or in no orbital, as between the atoms. At the lowest empty state it is so large that the named shells are a poor description. Most metals' empty p shells aren't projected on, so their neighbours' counts and shares take in part of that weight.", "The d shell of La is wide enough to take in part of the neighbours' states, so its weight in the filled states can be too high.", "The f shell of La is empty in the free atom, so its count is mixed in from other states, and its weight in the filled states depends much on the projection.", "These states are calculated without spin–orbit coupling, which would split Tl 6p.", "The remaining notes are on the crystal's structure and ground state.", "The gap in r²SCAN is typically 20 to 30% too narrow, by our tests."], "values": {"filled_shells": {"K 3p": {"electrons_per_atom": 6.0, "centre_eV": -12.18, "lower_mark_eV": -12.5, "upper_mark_eV": -12.0}, "Tl 6s": {"electrons_per_atom": 0.9, "centre_eV": -4.73, "lower_mark_eV": -5.4, "upper_mark_eV": -4.7}, "Tl 6p": {"electrons_per_atom": 0.7, "centre_eV": -1.96, "lower_mark_eV": -2.3, "upper_mark_eV": -1.1}, "La 5d": {"electrons_per_atom": 1.2, "centre_eV": -1.53, "lower_mark_eV": -3.0, "upper_mark_eV": -0.4}, "La 4f": {"electrons_per_atom": 0.2, "centre_eV": -0.6, "lower_mark_eV": -1.9, "upper_mark_eV": -0.2}, "O 2p": {"electrons_per_atom": 4.9, "centre_eV": -0.92, "lower_mark_eV": -2.3, "upper_mark_eV": -0.2}}, "shares_within_0.3_eV_of_the_valence_band_top_percent": {"O 2p": 90, "La 5d": 2, "La 4f": 2, "the rest": 7}, "shares_within_0.3_eV_of_the_conduction_band_bottom_percent": {"O 2p": 33, "Tl 6s": 27, "La 5d": 4, "La 4f": 1, "the rest": 35}, "shares_of_the_highest_filled_state_percent": {"O 2p": 91, "La 4f": 1, "the rest": 7}, "shares_of_the_lowest_empty_state_percent": {"O 2p": 29, "Tl 6s": 23, "La 5d": 3, "La 4f": 1, "the rest": 43}}, "structure": {"cell": {"a": 6.259, "b": 10.845, "c": 6.576, "beta": 108.31}, "sites": [["K", "2a", 0, 0, 0], ["K", "4g", 0, 0.34, 0], ["Tl", "2d", 0, 0.5, 0.5], ["La", "4h", 0, 0.1672, 0.5], ["O", "4i", 0.2403, 0, 0.6965], ["O", "8j", 0.2285, 0.3373, 0.6987]], "relaxed_in": "r²SCAN", "starting_structure": "a calculated one from the Alexandria database"}, "ground_state": {"method": "r²SCAN", "program": "our DFT code", "energy_above_hull_meV_per_atom": 40, "magnetic_order": "none"}, "notes_on_the_results": {"notes": ["The highest energy at which K 3p holds most of the states is −12.01 eV, and the next band begins 2.25 eV above that."]}, "run_times": {"this_property": ["Our DFT code, r²SCAN single point with density of states (12 atoms, 100 k-points, 1,089-point k-mesh for the density of states): 40 s on 16 vCPUs (Intel Xeon)."]}}